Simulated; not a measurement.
{"formula": "Ca2CuO2Br", "space_group": "R-3m", "property": "band gap", "method": {"name": "HSE06, without phonons or spin–orbit coupling, but for the values that name the coupling", "program": "dft", "known_error": "In our tests on crystals other than halides to which it gave 4 to 6 eV, HSE06 missed 14 measured band gaps by 0.4 eV on average, nearly always too narrow, and 28 edges of absorption by as much, either way."}, "notes": ["HSE06's band edges were sought on its k-mesh, at points where the ground state's bands lie at or near their edges, and where its own levels pointed to a narrower gap. So a place that symmetry doesn't fix is usually taken from those bands, and is only rough.", "Coordinates of k are in the reciprocal axes of the conventional cell.", "The remaining notes are on the crystal's structure and ground state.", "r²SCAN binds monovalent Cu in oxides too weakly against divalent Cu and the metal, by about 0.1 eV for each Cu atom in our test against measurement. So it makes Cu₂O unstable against CuO and Cu, though the real one is stable."], "values": {"band_gap_eV": 4.19, "gap_type": "indirect", "valence_top_at": "near k = (0.4, 0.2, 0.5)", "conduction_bottom_at": "zone-boundary point k = (0.5, 0, 0.5)", "least_direct_gap_eV": 4.25, "least_direct_gap_at": "zone-boundary point k = (0.5, 0, 0.5)", "band_gap_with_spin_orbit_eV": 4.16}, "structure": {"cell": {"a": 3.772, "c": 27.732}, "sites": [["Ca", "6c", 0, 0, 0.2463], ["Cu", "3a", 0, 0, 0], ["O", "6c", 0, 0, 0.065], ["Br", "3b", 0, 0, 0.5]], "relaxed_in": "r²SCAN", "starting_structure": "a calculated one, made by putting other elements into a structure from the Materials Project or the Crystallography Open Database and relaxing it with the learned potential PET-OMat"}, "ground_state": {"method": "r²SCAN", "program": "dft", "energy_above_hull_meV_per_atom": 18, "band_gap_eV": 3.11, "magnetic_order": "none"}, "notes_on_the_results": {"notes": ["The gap with spin–orbit coupling is HSE06's, less the 0.03 eV that the coupling takes from the gap in r²SCAN on this structure."]}, "run_times": {"this_property": ["HSE06 single point with band energies, 2 runs (6 atoms, 50 k-points): 8 s (bands at 2 k-points) and 14 s (bands at 1 k-point) on 16 vCPUs (Intel Xeon).", "r²SCAN+SOC single point with band energies (6 atoms, 100 k-points, with a search for the band edges over many further k-points): 7 s on 16 vCPUs (Intel Xeon).", "Together these used 7.7 vCPU-minutes.", "Of these, the runs added for a study of the band edges with spin–orbit coupling (methods run: r²SCAN+SOC) used 1.9 vCPU-minutes.", "A calculation may also rest on runs that weren't added for it."]}}